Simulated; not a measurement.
{"formula": "K3Tb2SbTe6", "space_group": "C2/m", "property": "effective masses", "method": {"name": "r²SCAN+rVV10 without spin–orbit coupling or phonons, as the bare bands' conductivity masses, averaged over each edge's carriers at 300 K", "program": "Our DFT code and BoltzTraP2 26.3.1", "known_error": "We have no test with 4f electrons in the core, and in our tests against HSE06 with spin–orbit coupling, r²SCAN's mean masses were 8% off for the electrons of 12 semiconductors and 13% off for the holes of nine, which were mostly too light."}, "notes": ["A carrier's mass is the harmonic mean over directions.", "The distance to the next band is the least at one k-point, among the states within 0.1 eV of the edge.", "Spin–orbit coupling on its heavy atoms can change the masses markedly.", "Real 4f levels, which are left out, can lie within the gap, and then take the place of a band edge.", "Coordinates of k are in the reciprocal axes of the conventional cell.", "The remaining notes are on the crystal's structure and ground state.", "Tb is calculated as trivalent, with its 4f electrons held in the core, so their moment and levels are left out. Its PAW file is pslibrary's, regenerated with an added f projector that was set by agreement with VASP.", "The gap in r²SCAN+rVV10 is usually too narrow, but the 4f levels that are left out, above all Pr's and Tb's, can really lie inside a wide gap, and make the real one narrower still.", "With spin–orbit coupling a gap in r²SCAN+rVV10 is usually too narrow, so it needn't be nearer the real one than the gap without.", "The ground state's values with spin–orbit coupling are our DFT code's without it, plus the changes that VASP finds in r²SCAN, since our DFT code can't add it with our PAW files that hold 4f electrons in the core."], "caution": "The crystal's structure or ground state is in some doubt; see the notes after the results.", "structure": {"cell": {"a": 7.759, "b": 13.437, "c": 8.488, "beta": 107.74}, "sites": [["K", "2a", 0, 0, 0], ["K", "4g", 0, 0.3334, 0], ["Tb", "4h", 0, 0.1666, 0.5], ["Sb", "2d", 0, 0.5, 0.5], ["Te", "4i", 0.2388, 0, 0.7103], ["Te", "8j", 0.2358, 0.3343, 0.7104]], "relaxed_in": "r²SCAN+rVV10", "starting_structure": "a calculated one from the Alexandria database"}, "values": {"electron_mass_mₑ": 1.4, "electron_masses_by_direction_mₑ": {"at 4° from the normal to the ab plane": 0.9, "at 4° from a": 1.5, "along b": 2.8}, "electron_density_of_states_mass_mₑ": 3.0, "effective_density_of_conduction_states_at_300_K_per_cm3": 1.3e+20, "conduction_bottom_at": "zone-boundary point k = (0, 1, 0)", "distance_to_the_next_conduction_band_eV": 0.04, "hole_mass_mₑ": 1.3, "hole_masses_by_direction_mₑ": {"at 2° from a": 0.84, "along b": 0.93, "at 2° from the normal to the ab plane": 11}, "hole_density_of_states_mass_mₑ": 4.9, "effective_density_of_valence_states_at_300_K_per_cm3": 2.7e+20, "valence_top_at": "near k = (0.22, 0, 0)", "distance_to_the_next_valence_band_eV": 0.11}, "ground_state": {"method": "r²SCAN+rVV10", "program": "our DFT code", "energy_above_hull_meV_per_atom": 3, "magnetic_order_without_4f_moments": "none"}, "notes_on_the_results": {"notes": ["The remaining notes are on the crystal's structure and ground state.", "The ground state's band edges weren't searched for again with spin–orbit coupling, so its gap with that may be too wide."]}, "run_times": {"this_property": ["Our DFT code, r²SCAN+rVV10 single point with band energies, 6 runs (12 atoms, 3×3×3 k-mesh): from 16 s (bands at 41 k-points) to 41 s (bands at 261 k-points) on 16 vCPUs, summing to 2.8 min.", "Our DFT code, r²SCAN+rVV10 single point with band energies (12 atoms, 3×3×3 k-mesh, bands at 1 k-point): 8 s on 4 vCPUs (Intel Xeon).", "BoltzTraP2, band interpolation and Boltzmann transport (12 atoms, 8 bands, 597 irreducible k-points): 24 s on 4 vCPUs (Intel Xeon).", "Together these used 46 vCPU-minutes."]}}